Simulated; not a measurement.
{"formula": "Ba2ScHfSe6", "space_group": "Fm-3m", "property": "Bader charges", "method": {"name": "r²SCAN+rVV10, with Bader's analysis of the density", "program": "our DFT code", "known_error": "In our tests on over 100 crystals, our DFT code's and VASP's mean charges of an element differed by 0.01 e in the median, and by about 0.3 e at most, in perchlorates, where our DFT code's match a calculation with all the electrons."}, "notes": ["A Bader charge is not an oxidation state: in a salt it's usually smaller, and in an alloy it also counts how the atoms share the space.", "Our own script averages the atoms' charges, and gives any maximum of the density on a bond between two like atoms of a non-metal or metalloid to those atoms.", "Electrons between the atoms, as in an electride, count as an atom's unless the density has a maximum there.", "The values leave out spin–orbit coupling."], "values": {"mean_charges_e": {"Ba": 1.55, "Sc": 1.78, "Hf": 2.11, "Se": -1.16}, "mean_basin_volumes_Å3": {"Ba": 29.2, "Sc": 10.0, "Hf": 12.5, "Se": 33.4}}, "structure": {"cell": {"a": 10.402}, "sites": [["Ba", "8c", 0.25, 0.25, 0.25], ["Sc", "4a", 0, 0, 0], ["Hf", "4b", 0.5, 0.5, 0.5], ["Se", "24e", 0.2504, 0, 0]], "relaxed_in": "r²SCAN+rVV10", "starting_structure": "a calculated one from the Alexandria database"}, "ground_state": {"method": "r²SCAN+rVV10", "program": "our DFT code", "energy_above_hull_meV_per_atom": 106, "magnetic_order": "none"}, "run_times": {"this_property": ["Our DFT code, r²SCAN+rVV10 single point with Bader charges (10 atoms, 7×7×7 k-mesh): 16 s on 4 vCPUs (AMD EPYC)."]}}